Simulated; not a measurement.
{"formula": "Cs3BAs2", "space_group": "C2/c", "property": "electronic permittivity and Born charges", "method": {"name": "HSE06 perturbation theory, with the ions held, on the structure from r²SCAN+rVV10", "program": "dft", "known_error": "In our tests of HSE06 on 19 crystals without moments, the electronic permittivity was typically 2% from the measured one, and at worst 35% too low."}, "notes": ["The indices and the reflectance, at normal incidence, hold well below the gap and above the vibrations, and the polarisability is by Clausius and Mossotti's relation. A single permittivity is a mean over directions, and the single index and the reflectance follow from the mean electronic permittivity. The principal indices are listed lowest first, and the birefringence is their spread.", "Tensors have x along a and y in the plane of a and b, and a Born tensor is that of the atom at its site's listed position, with a row for each direction of the field. An element's sites are numbered in the structure's order.", "The structure's stability wasn't tested in HSE06.", "The remaining notes are on the crystal's structure and ground state.", "The gap in r²SCAN+rVV10 is typically 20 to 30% too narrow, by our tests."], "structure": {"cell": {"a": 9.971, "b": 9.782, "c": 10.051, "beta": 110.31}, "sites": [["Cs", "4e", 0, 0.1546, 0.25], ["Cs", "8f", 0.2035, 0.4476, 0.9826], ["B", "4e", 0, 0.787, 0.25], ["As", "8f", 0.122, 0.2152, 0.645]], "relaxed_in": "r²SCAN+rVV10", "starting_structure": "a calculated one from the Materials Project"}, "values": {"electronic_permittivity": 4.45, "refractive_index": 2.11, "principal_refractive_indices": [1.964, 1.974, 2.367], "birefringence": 0.403, "reflectance_below_the_gap": 0.127, "electronic_polarisability_Å3_per_formula_unit": 29.4, "electronic_permittivity_tensor": [[5.11, 0, -0.77], [0, 3.86, 0], [-0.77, 0, 4.39]], "born_charges_e": [{"site": "Cs1", "mean": 1.29, "tensor": [[1.36, 0, -0.12], [0, 1.16, 0], [-0.08, 0, 1.35]]}, {"site": "Cs2", "mean": 1.13, "tensor": [[1.04, 0.11, 0.13], [0.09, 1.22, 0.09], [0.12, 0.09, 1.12]]}, {"site": "B", "mean": 0.64, "tensor": [[2.49, 0, -2.13], [0, -0.99, 0], [-2.18, 0, 0.41]]}, {"site": "As", "mean": -2.09, "tensor": [[-2.97, -0.08, 0.99], [-0.03, -1.31, -0.02], [1.01, 0.01, -2.0]]}]}, "ground_state": {"method": "r²SCAN+rVV10", "program": "dft", "energy_above_hull_meV_per_atom": 0, "magnetic_order": "none"}, "run_times": {"this_property": ["HSE06 single point (12 atoms, 12 k-points): 19 s on 16 vCPUs (AMD EPYC).", "HSE06 DFPT permittivity and Born charges with their ground state (12 atoms, 12 k-points, further k-points of its own for the field's response): 83 s on 32 vCPUs (AMD EPYC).", "Together these used 49 vCPU-minutes."]}}